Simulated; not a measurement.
{"formula": "TlAu3O6", "space_group": "C2/m", "property": "relaxed structure and formation energy", "method": {"name": "r²SCAN+rVV10", "program": "our DFT code", "known_error": "On layered crystals in our tests, it missed measured formation enthalpies by 0.08 eV per atom and volumes by 1.9% on average. Its competing phases and elements may have used any of our builds. Put on one zero, their energies agreed within 0.13 meV per atom in nine of ten, but about one magnetic run in fifty ended in another state."}, "notes": ["A learned potential took the relaxation's first steps, and DFT finished it. No distortion of lower symmetry was looked for, except any that an order of spins or orbitals brings, so the crystal may be unstable against one.", "The values with spin–orbit coupling rest on a further run, with no atom moved. All the others leave it out. In our tests on six compounds, our DFT code and VASP differed by 0.01 eV per atom on average in the coupling's effect on the formation energy.", "The hull is built from a list of measured and predicted phases of these elements, in the same method. Most of those were relaxed by a learned potential and then loosely by DFT, which in a few left the potential's cell as it was.", "In our tests the cohesive energies of 22 transition metals missed by 0.4 eV per atom on average, and a compound carries its elements' errors in proportion.", "Without spin–orbit coupling, which lowers free atoms of Tl, Pb, Bi and Po, the cohesive energy is too high.", "A label such as Au1 counts that element's sites, in the structure's order.", "The formation energy is relative to hcp Tl, fcc Au and O₂ molecules.", "Our list of phases has no other structure of this formula, so none was compared.", "In our tests on compounds of Rh, Ir, Pd, Pt or Au with oxygen or a halogen, the gap in r²SCAN+rVV10 was typically 30 to 50% narrower than HSE06's, which may itself be too wide."], "structure": {"cell": {"a": 10.529, "b": 6.729, "c": 4.057, "beta": 101.59}, "sites": [["Tl", "2a", 0, 0, 0], ["Au", "2b", 0, 0.5, 0], ["Au", "4f", 0.25, 0.25, 0.5], ["O", "4i", 0.1501, 0, 0.538], ["O", "8j", 0.1274, 0.2825, 0.0639]], "relaxed_in": "r²SCAN+rVV10", "before_relaxation": {"source": "a guess, made by putting other elements into another crystal's structure, and relaxing or resizing it with learned potentials", "space_group": "C2/m", "cell": {"a": 11.046, "b": 6.713, "c": 4.122, "beta": 107.36}, "sites": [["Tl", "2a", 0, 0, 0], ["Au", "2b", 0, 0.5, 0], ["Au", "4f", 0.25, 0.25, 0.5], ["O", "4i", 0.1544, 0, 0.5314], ["O", "8j", 0.1256, 0.2831, 0.0411]]}}, "values": {"formation_energy_eV_per_atom": -0.399, "energy_above_hull_meV_per_atom": 0, "cohesive_energy_eV_per_atom": 3.49, "band_gap_eV": 1.26, "gap_is_direct": false, "least_direct_gap_eV": 1.56, "density_g_per_cm3": 10.51, "volume_Å3_per_atom": 14.08, "magnetic_order": "none", "formation_energy_with_spin_orbit_eV_per_atom": -0.413, "band_gap_with_spin_orbit_eV": 1.29, "least_direct_gap_with_spin_orbit_eV": 1.55, "dimensions_of_bonding": 2, "is_polar": false, "nearest_neighbours_Å": {"Au–O": 1.97, "Tl–O": 2.31}, "neighbours": {"Tl": "8 O (4 at 2.31, 2 at 2.42 and 2 at 2.68 Å)", "Au1": "4 O at 1.97 Å [AuO₄ square, angles 84 to 96°]", "Au2": "6 O (2 at 1.98, 2 at 2.01 and 2 at 2.85 Å) [AuO₄ square, angles 84 to 96°]", "O1": "2 Au at 2.01 Å (114° apart) and 2 Tl at 2.42 and 2.68 Å", "O2": "3 Au (1 at 1.97, 1 at 1.98 and 1 at 2.85 Å, the nearest two 120° apart) and 1 Tl at 2.31 Å"}, "shortest_distances_of_other_pairs_Å": {"Tl–Au": 3.36, "Au–Au": 3.36}, "lowest_mixture_of_other_formulas": [{"formula": "Au2O3", "space_group": "Fdd2", "share_of_atoms": 0.75, "formation_energy_eV_per_atom": -0.173, "structure_is_from": "the Materials Project"}, {"formula": "Tl2O3", "space_group": "Ia-3", "share_of_atoms": 0.25, "formation_energy_eV_per_atom": -0.844, "structure_is_from": "the Materials Project"}], "energy_above_that_mixture_meV_per_atom": -58}, "notes_on_the_results": {"notes": ["Through its 8 O, Tl shares edges with 2 Tl and 10 Au. Through its 4 O, Au1 shares edges with 2 Tl, and corners with 8 Au (Au–O–Au 111 to 120°). Through its 6 O, Au2 shares edges with 4 Tl and 2 Au, and corners with 6 Au (Au–O–Au 111 to 120°).", "The strongest bonds, judged by their lengths, form layers, and the shortest contact between those is Tl–O at 2.68 Å.", "No moments survive from a start with parallel spins.", "The band gap is indirect, from Γ to the zone-boundary point k = (0, 0, 0.5). The least direct gap lies at Γ. Here k is in the reciprocal axes of the conventional cell."]}, "run_times": {"relaxation_and_ground_state": ["The learned potential PET-MAD, first guess at the structure, which DFT may not use (10 atoms): 11 s on 4 vCPUs (AMD EPYC).", "Our DFT code, r²SCAN+rVV10 single point, 2 runs (10 atoms): 7 s (45 k-points) and 19 s (60 k-points, spin-polarised) on 4 vCPUs (Intel Xeon).", "Our DFT code, r²SCAN+rVV10 relaxation (10 atoms, 60 k-points, 8 steps): 17 s on 4 vCPUs (Intel Xeon).", "Our DFT code, r²SCAN+rVV10 relaxation, 2 runs (10 atoms, 2 steps): 5 s (288 k-points) and 8 s (72 k-points) on 16 vCPUs.", "Our DFT code, r²SCAN+rVV10 single point with band energies (10 atoms, 72 k-points, bands at 110 k-points): 5 s on 16 vCPUs (AMD EPYC).", "Our DFT code, r²SCAN+rVV10 single point with band energies (10 atoms, 72 k-points, bands at 10 k-points): 15 s on 4 vCPUs (Intel Xeon).", "Our DFT code, r²SCAN+rVV10+SOC single point with band energies (10 atoms, 45 k-points, bands at 12 k-points): 7 s on 16 vCPUs (Intel Xeon).", "Together these used 11 vCPU-minutes."]}}